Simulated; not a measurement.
{"formula": "Ca2RhIr3P4", "space_group": "P-4m2", "property": "orbital make-up of the electronic states", "method": {"name": "r²SCAN, with Löwdin's projections of the states", "program": "our DFT code", "known_error": "In our tests on 61 crystals, our DFT code and VASP agreed within 0.05 eV on a centre and 1 point on a share nine times in ten, but another choice of orbitals often changes a share by 10 to 60% of itself, and typically moves a centre by 0.1 eV, or by 0.3 for an early metal's d and 0.7 for a metal's p."}, "notes": ["Our DFT code projects the states on free atoms' orbitals, made orthogonal by Löwdin's method, and our own script averages over energy, so counts and shares are approximate.", "A shell's centre is the mean energy of the middle 80% of its filled states, over all its element's atoms, and its marks are the means around their 10% and 90% points. Its count includes its share of the bonds, so a formally empty shell has one too.", "Energies are from the Fermi level, and states are counted down to −12 eV, or −17 for P 3p. A shell may have gaps between its marks, so its centre is a mean and needn't be a level. Weight in a distant band can pull a mark far out, and the centre too.", "Densities of states are of both spins, and are converged to about 5%, except beside narrow peaks and in dips. Those at the Fermi level are averaged over about 0.1 eV, so beside a steep edge they take in its tail.", "The rest of the states lies in shells that aren't named, such as most elements' outer s, or in no orbital, as between the atoms. Most metals' empty p shells aren't projected on, so their neighbours' counts and shares take in part of that weight.", "The empty d shell of Ca is projected on for the shares, and not for the counts.", "The d shell of Ca is wide enough to take in part of the neighbours' states, so its weight at the Fermi level can be too high.", "These states are calculated without spin–orbit coupling, which would split Ir 5d."], "structure": {"cell": {"a": 4.117, "c": 9.52}, "sites": [["Ca", "2g", 0, 0.5, 0.2596], ["Rh", "1a", 0, 0, 0], ["Ir", "1b", 0.5, 0.5, 0], ["Ir", "2g", 0, 0.5, 0.6171], ["P", "1c", 0.5, 0.5, 0.5], ["P", "1d", 0, 0, 0.5], ["P", "2g", 0, 0.5, 0.8631]], "relaxed_in": "r²SCAN", "starting_structure": "a calculated one from the Alexandria database"}, "values": {"filled_shells": {"Rh 4d": {"electrons_per_atom": 8.3, "centre_eV": -3.35, "lower_mark_eV": -5.9, "upper_mark_eV": -1.5}, "Ir 5d": {"electrons_per_atom": 8.0, "centre_eV": -3.77, "lower_mark_eV": -6.5, "upper_mark_eV": -1.4}, "P 3p": {"electrons_per_atom": 3.7, "centre_eV": -5.11, "lower_mark_eV": -7.5, "upper_mark_eV": -1.0}}, "states_at_the_fermi_level_per_eV_per_atom": 0.33, "mean_states_per_eV_per_atom_in_ranges_from_the_fermi_level": {"−1.5 to 0 eV": 0.45, "−0.3 to 0 eV": 0.32, "0 to 0.3 eV": 0.43, "0 to 1.5 eV": 0.4}, "shares_at_the_fermi_level_percent": {"P 3p": 30, "Ir 5d": 30, "Rh 4d": 16, "Ca 3d": 13, "the rest": 10}, "states_at_the_fermi_level_per_eV_per_atom_of_its_element": {"Ca 3d": 0.22, "Rh 4d": 0.52, "Ir 5d": 0.33, "P 3p": 0.25}}, "ground_state": {"method": "r²SCAN", "program": "our DFT code", "energy_above_hull_meV_per_atom": 77, "magnetic_order": "none"}, "repeats": [{"of": "the analysis of the shells", "report": ["Our own script projected VASP's r²SCAN states of our DFT code's structure on free atoms' orbitals, made orthogonal by Löwdin's method, so counts and shares are approximate.", "Filled states per atom, of the shells that this analysis covers, with their centre, and in brackets their mean energies around the 10% and the 90% mark: Rh 4d, 8.3 electrons at −3.35 eV (−5.85 to −1.51); Ir 5d, 8.0 electrons at −3.76 eV (−6.49 to −1.39); P 3p, 3.7 electrons at −5.10 eV (−7.48 to −1.03).", "Energies are from the Fermi level, and states are counted down to −12 eV, or −17 for P 3p. A shell may have gaps between its marks, and a little weight in a distant band can pull either one far out."]}, {"of": "the analysis of the Fermi level", "report": ["Our own script projected VASP's r²SCAN states of our DFT code's structure on free atoms' orbitals, made orthogonal by Löwdin's method, so counts and shares are approximate.", "States at the Fermi level, per eV and per atom of each element: Ca 3d 0.224, Rh 4d 0.529, Ir 5d 0.337 and P 3p 0.258. So the states there are 13% Ca 3d, 16% Rh 4d, 30% Ir 5d, 31% P 3p and 10% in other orbitals. The d shell of Ca is wide enough to take in part of its neighbours' states, so its share can be too high.", "All the states, of both spins, per eV and atom: 0.336 at the Fermi level. Below it they average 0.314 over 0.3 eV and 0.451 over 1.5 eV, and above it 0.430 and 0.399.", "Within 1.5 eV of the Fermi level, and averaged over about 0.1 eV, that density is highest (0.58) at −1.45 eV. It is lowest (0.19) at the upper end of that range."]}], "notes_on_the_results": {"notes": ["Within 1.5 eV of the Fermi level the density of states, per eV and atom and averaged over about 0.1 eV, is highest (0.57) at −1.45 eV. Within 1.5 eV of the Fermi level it is lowest (0.19) at the upper end of that range."]}, "run_times": {"this_property": ["Our DFT code, r²SCAN single point with density of states, 2 runs (10 atoms, 324 k-points, 1,792-point k-mesh for the density of states): 23 to 24 s each on 16 vCPUs (AMD EPYC).", "Of these, the runs added for the analysis of the shells (methods run: r²SCAN) used 6.1 vCPU-minutes.", "Of these, the runs added for the analysis of the Fermi level (methods run: r²SCAN) used 6.4 vCPU-minutes.", "A calculation may also rest on runs that weren't added for it."]}}